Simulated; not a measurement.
{"formula": "C19H12O2S2", "space_group": "C2/c", "property": "electric field gradients and quadrupole couplings", "method": {"name": "r²SCAN+rVV10", "program": "dft", "known_error": "In our tests on 74 crystals, 83 quadrupole couplings of various elements lay typically 10% from the measured ones, and within 25% four times in five, though small ones can be far off."}, "notes": ["The gradients are for atoms at rest. Vzz is the tensor's principal value of largest size. A coupling is the size of eQVzz/h, for the isotope's tabulated quadrupole moment Q (Stone, IAEA, INDC(NDS)-0833, 2021). A site's number counts its element's sites in the structure's order.", "Our tests had no ²H. Where water or a CH₃, NH₃ or NH₄ group turns, a measured coupling is an average, and can be far smaller.", "The remaining notes are on the crystal's structure and ground state.", "In a crystal of molecules, the gap in r²SCAN+rVV10 was typically 35 to 45% narrower than by G₀W₀ in our tests."], "values": {"sites": {"C1": {"Vzz_1e21_V_per_m2": -1.46, "asymmetry": 0.63}, "C2": {"Vzz_1e21_V_per_m2": 1.99, "asymmetry": 0.41}, "C3": {"Vzz_1e21_V_per_m2": -3.03, "asymmetry": 0.66}, "C4": {"Vzz_1e21_V_per_m2": 2.83, "asymmetry": 0.18}, "C5": {"Vzz_1e21_V_per_m2": -2.52, "asymmetry": 0.5}, "C6": {"Vzz_1e21_V_per_m2": 3.95, "asymmetry": 0.24}, "C7": {"Vzz_1e21_V_per_m2": 3.2, "asymmetry": 0.17}, "C8": {"Vzz_1e21_V_per_m2": 2.49, "asymmetry": 0.32}, "C9": {"Vzz_1e21_V_per_m2": 3.3, "asymmetry": 0.05}, "C10": {"Vzz_1e21_V_per_m2": 2.11, "asymmetry": 0.24}, "H1": {"Vzz_1e21_V_per_m2": 2.92, "asymmetry": 0.06, "isotope": "2H", "quadrupole_coupling_size_MHz": 0.202, "highest_NQR_line_MHz": 0.155}, "H2": {"Vzz_1e21_V_per_m2": 2.72, "asymmetry": 0.05, "isotope": "2H", "quadrupole_coupling_size_MHz": 0.188, "highest_NQR_line_MHz": 0.143}, "H3": {"Vzz_1e21_V_per_m2": 2.77, "asymmetry": 0.06, "isotope": "2H", "quadrupole_coupling_size_MHz": 0.192, "highest_NQR_line_MHz": 0.147}, "H4": {"Vzz_1e21_V_per_m2": 2.84, "asymmetry": 0.03, "isotope": "2H", "quadrupole_coupling_size_MHz": 0.196, "highest_NQR_line_MHz": 0.149}, "H5": {"Vzz_1e21_V_per_m2": 2.88, "asymmetry": 0.08, "isotope": "2H", "quadrupole_coupling_size_MHz": 0.199, "highest_NQR_line_MHz": 0.154}, "H6": {"Vzz_1e21_V_per_m2": 2.87, "asymmetry": 0.07, "isotope": "2H", "quadrupole_coupling_size_MHz": 0.199, "highest_NQR_line_MHz": 0.152}, "O": {"Vzz_1e21_V_per_m2": -16.5, "asymmetry": 0.05, "Vzz_axis": "at 90° to its shortest bond (to C)", "isotope": "17O", "quadrupole_coupling_size_MHz": 10.2, "highest_NQR_line_MHz": 3.06}, "S": {"Vzz_1e21_V_per_m2": 16.6, "asymmetry": 0.72, "isotope": "33S", "quadrupole_coupling_size_MHz": 27.9, "highest_NQR_line_MHz": 15.1}}}, "structure": {"cell": {"a": 11.782, "b": 11.333, "c": 11.109, "beta": 109.02}, "sites": [["C", "4e", 0, 0.1772, 0.25], ["C", "8f", 0.0362, 0.2497, 0.1548], ["C", "8f", 0.0454, 0.2761, 0.4601], ["C", "8f", 0.1255, 0.0604, 0.9424], ["C", "8f", 0.1305, 0.3878, 0.9812], ["C", "8f", 0.1619, 0.2843, 0.1923], ["C", "8f", 0.1717, 0.124, 0.8633], ["C", "8f", 0.1772, 0.456, 0.9031], ["C", "8f", 0.202, 0.018, 0.0589], ["C", "8f", 0.2053, 0.3496, 0.1013], ["H", "8f", 0.0301, 0.0422, 0.9138], ["H", "8f", 0.0764, 0.1219, 0.3004], ["H", "8f", 0.138, 0.2473, 0.4845], ["H", "8f", 0.1144, 0.1573, 0.7723], ["H", "8f", 0.1181, 0.4884, 0.8125], ["H", "8f", 0.1682, 0.0358, 0.6203], ["O", "8f", 0.2318, 0.2591, 0.2996], ["S", "8f", 0.0208, 0.3532, 0.5806]], "relaxed_in": "r²SCAN+rVV10", "starting_structure": "a measured one from the Crystallography Open Database"}, "ground_state": {"method": "r²SCAN+rVV10", "program": "dft", "energy_above_hull_meV_per_atom": 201, "magnetic_order": "none"}, "notes_on_the_results": {"notes": ["Among the atoms of O, Vzz lies along 2 different directions.", "By Löwdin's projections, O's p orbital along the axis of Vzz holds 1.85 electrons, and the two across it 1.47 each on average. These counts move charge from anions to cations, so they compare only between sites with like neighbours, and to about 0.03 electron. In our tests such counts followed large changes of a gradient, but not always those of about 10%.", "The remaining notes are on the crystal's structure and ground state.", "Its volume ends 6% smaller than in the measured structure from which it began. The calculation leaves out thermal and zero-point expansion."]}, "run_times": {"this_property": ["r²SCAN+rVV10 single point with electric field gradients (70 atoms, 64 k-points): 30 s on 16 vCPUs (Intel Xeon).", "r²SCAN+rVV10 single point (70 atoms, 64 k-points): 46 s on 16 vCPUs (Intel Xeon).", "Together these used 20 vCPU-minutes."]}}